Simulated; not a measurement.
{"formula": "Ti4Pd5Zn", "space_group": "P4/mmm", "property": "magnetic ordering temperature, exchange couplings and magnons", "method": {"name": "r²SCAN linear response, with a classical Monte Carlo", "program": "The DFT code and UppASD 6.0.2"}, "notes": ["The spins are turned slightly, with all the electrons free to relax, and the energy is mapped on E = −Σ J e·e over pairs of unit vectors, so a positive J favours parallel spins.", "The Curie–Weiss temperature is much rougher than an ordering temperature, and can have the wrong sign where couplings compete.", "A coupling's neighbours are the number of such pairs that an atom of its first site has, on average.", "An element's sites are numbered as they come in the structure.", "The remaining notes are on the crystal's structure and ground state.", "r²SCAN can give a metal moments that are too large, or that the real one lacks, and can choose the wrong order."], "caution": "Some of these results are doubtful; see the notes after them.", "structure": {"cell": {"a": 2.838, "c": 18.8}, "sites": [["Ti", "2g", 0, 0, 0.1023], ["Ti", "2g", 0, 0, 0.3071], ["Pd", "1c", 0.5, 0.5, 0], ["Pd", "2h", 0.5, 0.5, 0.2045], ["Pd", "2h", 0.5, 0.5, 0.4076], ["Zn", "1b", 0, 0, 0.5]], "relaxed_in": "r²SCAN", "starting_structure": "a calculated one from the Alexandria database"}, "values": {"neel_temperature_K": 120, "mean_field_temperature_K": 292, "curie_weiss_temperature_K": 237, "model_keeps_the_order": true, "magnon_bandwidth_meV": 540, "mean_spins_with_what_they_induce_μB": {"Ti1": 0.8, "Ti2": 0.77}, "chief_couplings": [{"pair": "Ti1–Ti1", "distance_Å": 2.84, "neighbours": 4, "spins": "parallel", "J_meV": 25.1}, {"pair": "Ti1–Ti1", "distance_Å": 3.85, "neighbours": 1, "spins": "opposed", "J_meV": -3.4}, {"pair": "Ti1–Ti1", "distance_Å": 4.01, "neighbours": 4, "spins": "parallel", "J_meV": -5.1}, {"pair": "Ti1–Ti1", "distance_Å": 5.68, "neighbours": 4, "spins": "parallel", "J_meV": -3.9}, {"pair": "Ti2–Ti2", "distance_Å": 2.84, "neighbours": 4, "spins": "parallel", "J_meV": 25.9}, {"pair": "Ti2–Ti2", "distance_Å": 4.01, "neighbours": 4, "spins": "parallel", "J_meV": -5.1}, {"pair": "Ti2–Ti2", "distance_Å": 5.68, "neighbours": 4, "spins": "parallel", "J_meV": -2.3}, {"pair": "Ti2–Ti2", "distance_Å": 9.21, "neighbours": 4, "spins": "opposed", "J_meV": -0.6}, {"pair": "Ti1–Ti2", "distance_Å": 3.85, "neighbours": 1, "spins": "opposed", "J_meV": -3.7}]}, "ground_state": {"method": "r²SCAN", "program": "dft", "energy_above_hull_meV_per_atom": 27, "magnetic_order": "antiferromagnetic", "kind_of_order_is_decided_in_this_method": false}, "notes_on_the_results": {"notes": ["In this calculation it is a metal.", "All of one atom's couplings add up to: Ti1 +72.1, Ti2 +77.5 meV. In such a sum each counts as positive where it favours this order. The model fades them out between 12 and 24 Å, and each sum is of the faded ones, though the chief couplings are given whole. In the model, parallel spins lie 6.7 meV per spin above this order, with the structure held.", "In the model this order is stable against every small turn, so no spiral, canting or other order lies lower.", "Moments this small change their size as they turn, which the model leaves out, so the temperatures may be wrong by a factor of two or more. Couplings that oppose this order cancel 44% of those that favour it. The Monte Carlo's figure is sensitive to errors in that share.", "The magnons are from linear spin-wave theory without anisotropy, and long waves travel at 9.3 km/s in the fastest direction and 6.5 in the slowest. But the long waves depend too much on distant couplings for that to be given as a value. The higher magnons would be broadened by the electrons' spin flips. The model holds these small moments at a fixed size, so its magnons may be far off.", "The response is on a k-mesh of 867 points, with a smearing of 0.1 eV.", "A metal's distant couplings converge slowly. In our test on 142 metals of up to 16 atoms, by the force theorem, a k-mesh 1.5 times as fine, with the couplings faded out by 36 Å, changed the mean-field temperature by a median 1%. It changed those stiffnesses and magnon speeds that we would give as values by a median 3%, and one in ten by over 14%, and it reversed the order's stability against small turns in 9 of the metals.", "The remaining notes are on the crystal's structure and ground state.", "The magnetic order is undecided, since the lowest states are too close to rank with confidence."]}, "run_times": {"this_property": ["r²SCAN single point (10 atoms, 98 k-points, spin-polarised, light settings): 14 s on 4 vCPUs (AMD EPYC).", "r²SCAN single point with exchange couplings (10 atoms, 867 k-points, spin-polarised): 22 min on 16 vCPUs (Intel Xeon).", "UppASD, classical Heisenberg Monte Carlo temperature scan with the model's ground state and spin waves (4 spins and 3,055 couplings per cell, supercells of some thousands of spins): 9.1 min on 4 vCPUs (AMD EPYC).", "Together these used 6.5 vCPU-hours."]}}